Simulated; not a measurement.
{"formula": "BaCu2Ge3O9·H2O", "space_group": "Cmcm", "property": "phonon spectrum", "method": {"name": "harmonic phonons by finite displacements in r²SCAN", "program": "Our DFT code for the forces and phonopy 4.13 for the interpolation, with our own scripts for the force constants and sums", "known_error": "In our tests of r²SCAN, 11 of 136 crystals with a measured structure had an imaginary mode, and in 7 crystals whose lowest mode was at 20i to 73i cm⁻¹, VASP's lay within 9 cm⁻¹ of it."}, "notes": ["The force constants are from frozen waves at 6 distinct wavevectors, on a superlattice that is at least 11 Å across.", "The LO–TO splitting is from Born charges and ε∞ found by perturbation theory in our DFT code with PBEsol+U, on the crystal as relaxed in PBEsol+U, with a U of 7 eV on Cu, so the longitudinal modes and the highest frequency are less sure than the rest.", "The optical frequencies at Γ are without the shift of the longitudinal modes.", "The zone's boundary is listed only where a wave doubles the cell.", "The dispersion's lines are in the reciprocal axes of the conventional cell, and run from Γ up to the wave that doubles the primitive cell. A point with * is interpolated, which is least sure for the lowest branches, and can make a real mode imaginary. At ζ = 0 the longitudinal modes have their shift for that direction. Only the lowest and the highest modes are listed, and … stands for the rest.", "A negative frequency is an imaginary one.", "Wavevectors q are in the reciprocal axes of the conventional cell. After ≡ comes the shortest equivalent one.", "The remaining notes are on the crystal's structure and ground state.", "A non-collinear magnetic order, of which none was calculated, may be lower.", "r²SCAN can choose the wrong magnetic order, or give one to a crystal that really has none."], "caution": "Some of these results are doubtful; see the notes after them.", "values": {"has_imaginary_modes": true, "most_imaginary_frequency_cm-1": -42, "most_imaginary_at": "q = (1, 0, 0) ≡ (0, 1, 0)", "highest_frequency_cm-1": 3419, "optical_frequencies_at_gamma_cm-1": [42, 53, 65, 69, 71, 76, 79, 106, 114, 114, 116, 116, 123, 131, 132, 132, 135, 143, 150, 152, 159, 161, 162, 164, 164, 165, 174, 185, 198, 204, 205, 205, 209, 217, 221, 246, 252, 256, 259, 273, 275, 295, 299, 312, 315, 315, 317, 322, 333, 336, 362, 364, 367, 369, 377, 383, 400, 410, 422, 427, 432, 438, 450, 452, 470, 472, 473, 479, 490, 506, 543, 545, 547, 561, 563, 578, 588, 617, 638, 694, 697, 708, 709, 716, 716, 735, 748, 761, 765, 766, 768, 768, 790, 799, 800, 895, 895, 953, 983, 1584, 1586, 3330, 3331, 3386, 3410], "highest_longitudinal_frequency_at_gamma_cm-1": 3419, "frequencies_at_zone_boundary_cm-1": {"q = (1, 0, 0) ≡ (0, 1, 0)": [-42, 52, 66, 77, 83, 84, 87, 88, 91, 91, 98, 106, 109, 110, 111, 124, 128, 132, 133, 138, 146, 155, 158, 160, 162, 164, 166, 170, 174, 175, 178, 197, 205, 207, 209, 212, 239, 244, 244, 244, 265, 272, 275, 277, 288, 291, 303, 304, 306, 312, 320, 330, 360, 366, 368, 368, 369, 374, 378, 400, 407, 420, 435, 438, 438, 439, 454, 472, 472, 473, 474, 487, 513, 525, 553, 554, 555, 555, 596, 617, 626, 638, 693, 695, 706, 707, 717, 717, 733, 745, 768, 769, 772, 784, 791, 802, 803, 809, 896, 896, 952, 960, 1582, 1584, 3328, 3330, 3388, 3394], "q = (1/2, 1/2, 0)": [-32, 65, 65, 80, 81, 83, 87, 98, 103, 110, 114, 114, 118, 128, 128, 134, 144, 147, 147, 152, 157, 161, 162, 166, 176, 177, 178, 184, 185, 194, 199, 204, 204, 216, 217, 221, 224, 225, 236, 238, 248, 249, 258, 275, 277, 280, 283, 298, 309, 314, 325, 329, 347, 358, 360, 388, 391, 402, 411, 423, 423, 435, 437, 440, 445, 446, 451, 452, 458, 464, 470, 476, 490, 501, 554, 561, 568, 571, 592, 603, 605, 633, 690, 700, 720, 725, 739, 741, 742, 750, 754, 760, 768, 776, 798, 805, 806, 817, 896, 896, 952, 960, 1581, 1582, 3324, 3325, 3389, 3391], "q = (1, 0, 1/2) ≡ (0, 1, 1/2)": [24, 24, 65, 65, 82, 82, 83, 83, 91, 91, 104, 104, 119, 119, 121, 121, 130, 130, 138, 138, 146, 146, 159, 159, 163, 163, 166, 166, 171, 171, 180, 180, 204, 204, 220, 220, 239, 239, 248, 248, 267, 267, 282, 282, 285, 285, 304, 304, 308, 308, 322, 322, 367, 367, 367, 367, 373, 373, 381, 381, 425, 425, 429, 429, 437, 437, 466, 466, 472, 472, 479, 479, 520, 520, 553, 553, 555, 555, 608, 608, 628, 628, 697, 697, 707, 707, 717, 717, 738, 738, 768, 768, 777, 777, 796, 796, 807, 807, 896, 896, 956, 956, 1583, 1583, 3329, 3329, 3391, 3391], "q = (0, 0, 1/2)": [32, 32, 37, 37, 63, 63, 67, 67, 82, 82, 95, 95, 116, 116, 118, 118, 126, 126, 139, 139, 151, 151, 160, 160, 160, 160, 165, 165, 168, 168, 194, 194, 204, 204, 214, 214, 217, 217, 252, 252, 256, 256, 273, 273, 302, 302, 316, 316, 319, 319, 329, 329, 343, 343, 367, 367, 379, 379, 392, 392, 425, 425, 427, 427, 444, 444, 473, 473, 474, 474, 488, 488, 542, 542, 546, 546, 562, 562, 582, 582, 632, 632, 700, 700, 709, 709, 716, 716, 748, 748, 765, 765, 768, 768, 788, 788, 799, 799, 895, 895, 983, 983, 1585, 1585, 3330, 3330, 3412, 3412], "q = (1/2, 1/2, 1/2)": [40, 40, 68, 68, 85, 85, 90, 90, 106, 106, 114, 114, 122, 122, 136, 136, 143, 143, 150, 150, 156, 156, 165, 165, 176, 176, 185, 185, 191, 191, 198, 198, 206, 206, 220, 220, 226, 226, 235, 235, 252, 252, 267, 267, 282, 282, 288, 288, 313, 313, 324, 324, 352, 352, 369, 369, 403, 403, 419, 419, 426, 426, 435, 435, 449, 449, 453, 453, 460, 460, 472, 472, 496, 496, 557, 557, 570, 570, 595, 595, 621, 621, 697, 697, 722, 722, 740, 740, 745, 745, 757, 757, 773, 773, 800, 800, 813, 813, 896, 896, 956, 956, 1581, 1581, 3325, 3325, 3390, 3390]}, "dispersion_cm-1": {"(ζ, 0, 0)": {"ζ = 0": [0, 0, 0, 42, 53, 65, 69, 71, 79, 82, 107, 114, 114, 116, 116, 129, 131, 132, "…", 1586, 3330, 3331, 3386, 3410], "ζ = 1/2*": [-34, 67, 75, 77, 77, 81, 88, 94, 108, 113, 114, 121, 121, 124, 124, "…", 1582, 3325, 3325, 3390, 3390], "ζ = 1": [-42, 52, 66, 77, 83, 84, 87, 88, 91, 91, 98, 106, 109, 110, 111, 124, "…", 1584, 3328, 3330, 3388, 3394]}, "(0, ζ, 0)": {"ζ = 0": [0, 0, 0, 42, 53, 65, 69, 76, 79, 87, 106, 114, 116, 116, 117, 123, 131, 132, "…", 1586, 3330, 3335, 3386, 3410], "ζ = 1/2*": [-14, 44, 46, 62, 64, 71, 75, 83, 86, 92, 98, 105, 110, 115, 118, "…", 1585, 3329, 3332, 3386, 3401], "ζ = 1": [-42, 52, 66, 77, 83, 84, 87, 88, 91, 91, 98, 106, 109, 110, 111, 124, "…", 1584, 3328, 3330, 3388, 3394]}, "(0, 0, ζ)": {"ζ = 0": [0, 0, 0, 42, 53, 65, 69, 71, 76, 79, 106, 114, 116, 116, 123, 123, 131, 132, "…", 1586, 3330, 3331, 3410, 3419], "ζ = 1/4*": [16, 19, 36, 44, 51, 54, 72, 73, 76, 85, 103, 103, 115, 117, 121, "…", 1586, 3330, 3331, 3410, 3416], "ζ = 1/2": [32, 32, 37, 37, 63, 63, 67, 67, 82, 82, 95, 95, 116, 116, 118, 118, 126, 126, 139, 139, 151, 151, 160, 160, 160, 160, 165, 165, 168, 168, "…", 895, 895, 983, 983, 1585, 1585, 3330, 3330, 3412, 3412]}}, "density_of_states": {"bin_width_cm-1": 200, "percent_of_modes": [30, 24, 19, 15, 6, 0, 0, 2, 0, 0, 0, 0, 0, 0, 0, 0, 4, 0], "percent_imaginary": 0.3}, "mean_frequency_cm-1": null, "zero_point_energy_meV_per_atom": null, "vibrational_entropy_J_per_K_mol_atoms": null, "isochoric_heat_capacity_J_per_K_mol_atoms": null}, "structure": {"cell": {"a": 5.59, "b": 11.025, "c": 13.626}, "sites": [["Ba", "4c", 0, 0.1681, 0.25], ["Cu", "8d", 0.25, 0.25, 0], ["Ge", "4a", 0, 0, 0], ["Ge", "8f", 0, 0.4708, 0.1229], ["O", "4c", 0, 0.4458, 0.25], ["O", "4c", 0, 0.7588, 0.25], ["O", "8f", 0, 0.1523, 0.556], ["O", "8f", 0, 0.3187, 0.0845], ["O", "16h", 0.2418, 0.0531, 0.0934], ["H", "8f", 0, 0.1903, 0.6906]], "relaxed_in": "r²SCAN", "starting_structure": "a calculated one from the Materials Project"}, "ground_state": {"method": "r²SCAN", "program": "our DFT code", "energy_above_hull_meV_per_atom": 0, "magnetic_order": "ferromagnetic", "kind_of_order_is_decided_in_this_method": false}, "notes_on_the_results": {"notes": ["There are imaginary modes at 2 of the 6 wavevectors that were calculated. The lowest calculated mode is 42i cm⁻¹ at the zone-boundary point q = (1, 0, 0) ≡ (0, 1, 0). It has 64% of its kinetic energy on O and 30% on Ba, and moves the atoms mostly along a. O moves furthest. So the crystal would distort at 0 K, unless zero-point motion prevents it. Heat can make such a structure stable, which harmonic phonons can't show.", "The sums over the modes don't count as values, since they need every mode to be real. With every imaginary mode, which is 0.3% of all, taken as a real one of the same size, the sums over the zone give a mean frequency of 517 cm⁻¹, a zero-point energy of 96.2 meV per atom, and at 298 K an entropy of 18.9 and a heat capacity of 17.3 J/(K·mol of atoms). The lowest gap in the spectrum runs from 665 to 690 cm⁻¹.", "The forces are those of its calculated ferromagnetic order at 0 K.", "The remaining notes are on the crystal's structure and ground state.", "The magnetic order is undecided, since the lowest states are too close to rank with confidence.", "Without a U, the gap in r²SCAN of a compound with moments on an open d shell can be several times too narrow."]}, "run_times": {"this_property": ["Our DFT code, r²SCAN single point, 150 runs (spin-polarised): from 42 s (36 atoms, 64 k-points) to 2.2 min (72 atoms, 32 k-points) on 16 vCPUs (AMD EPYC), summing to 3.7 h.", "Our DFT code, PBEsol+U single point, 2 runs (36 atoms, 24 k-points, spin-polarised): 32 to 36 s each on 4 vCPUs (AMD EPYC).", "Our DFT code, PBEsol+U single point (36 atoms, 147 k-points, spin-polarised): 25 s on 16 vCPUs (AMD EPYC).", "Our DFT code, PBEsol+U search for the lowest filling of the orbitals (36 atoms, 12 k-points, spin-polarised, light settings): 5.1 min on 4 vCPUs (AMD EPYC).", "Our DFT code, PBEsol+U relaxation (36 atoms, 24 k-points, spin-polarised, 7 steps): 29 s on 16 vCPUs (AMD EPYC).", "Our DFT code, PBEsol+U single point with band energies, 2 runs (36 atoms, 147 k-points, spin-polarised): 38 s (bands at 20 k-points) and 51 s (bands at 55 k-points) on 16 vCPUs (AMD EPYC).", "Our DFT code, PBEsol+U DFPT permittivity and Born charges with their ground state (36 atoms, 48 k-points, further k-points of its own for the field's response, spin-polarised): 2.3 min on 16 vCPUs (AMD EPYC).", "phonopy, phonon spectrum and thermal properties from given force constants (36 atoms): 15 s on 4 vCPUs (AMD EPYC).", "phonopy, phonon density of states from given force constants (36 atoms): 6 s on 4 vCPUs (AMD EPYC).", "phonopy, phonon dispersion from given force constants (36 atoms): 2 s on 4 vCPUs (AMD EPYC).", "Together these used 60 vCPU-hours."]}}